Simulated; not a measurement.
{"property": "adsorption energy", "adsorbate": "HNEtMe", "adsorbate_name": "ethylmethylamine", "adsorbate_formula": "C3H9N", "surface": "bare C54-TiSi₂(001)", "series": ["Adsorption of the secondary amines on bare C54-TiSi₂(001), changing the alkyl groups", "Adsorption of HNEtMe on bare silicides and aluminides, changing the compound"], "definition": "The energy of the slab with one adsorbate, less those of the relaxed clean slab and the free adsorbate, so that a negative one means binding. It has no zero-point, thermal or spin–orbit term.", "method": "Plane-wave PAW DFT, with a dipole correction and Gaussian smearing of 0.2 eV, extrapolated to none. r²SCAN+rVV10 relaxed the slabs at a cutoff of 570 eV with a shifted 2×2 mesh, and their energies are single points with a Γ-centred 3×3 mesh. rev-vdW-DF2, vdW-DF2 and optB88-vdW each relaxed the lowest structure and its references again, with no search of its own (so a looser form may be lower in it) and with the slab scaled to its own lattice, at 510 eV (570 for vdW-DF2 and optB88-vdW). The free adsorbate is in a box, at Γ with 0.01 eV of smearing, relaxed from a conformer that the learned potential OrbMol chose. The DFT code's cutoffs are the middle of a smooth edge, and its single points have its search for lower electronic states. The slab's runs have no spin.", "slab": "The slab was cut from the bulk crystal, with 4 atomic layers. The lowest 2 are held at the bulk's places. Its cell has 32 Ti and 64 Si, and one adsorbate on one side, which is 0.64 per nm².", "search": "The learned potential PET-MAD with D3 and another learned potential proposed poses from 240 starts and 48 further moves. DFT took a few steps in 10 trials, and went on to relax 4. The search was for the whole molecule, and didn't look for its reactions, whose products may lie much lower. Starts were put in contact, so a barrier may lie between the gas and a structure here.", "known_errors": "This sort of face wasn't checked against measurements. On others r²SCAN+rVV10 mostly bound small adsorbates too strongly, with mean errors of 23% for atoms, radicals and CO on bare metals, 31% for other molecules there and 41% on bare conducting compounds. Against the RPA on its own structures, on Cu, Ru, Mo and TiN, r²SCAN+rVV10 bound molecules more strongly by 0.42 eV on average (44%, in 38 cases), and atoms and radicals by 0.45 eV (12%, in 17). rev-vdW-DF2 did so by 21% and 13%. In 70 random cases, two searches that were at least as thorough as this one differed by over 0.05 eV in five (by up to 1.2 eV, or about 50%), and in a sixth only one of them found a minimum with the molecule whole. So a lower structure is missed in a few per cent or more. In 25 cases, 1.3 to 2 times the area moved the energy by 0.02 eV on average (1%), and 0.19 at most. On ten metallic faces two more held layers moved CO's and O's energies by 0.06 eV on average (2%), and by 0.13 at most.", "notes": ["This four-layer slab takes a slight (2×1) distortion, which is calculated and not a measured one.", "The energies here count from a higher, metastable form."], "adsorption_energy_eV": {"r²SCAN+rVV10": -1.45, "rev-vdW-DF2": -1.38, "vdW-DF2": null, "optB88-vdW": null}, "why_null": {"vdW-DF2": "The slab doesn't keep its form in that functional, where atoms of the clean one moved by up to 1.0 Å.", "optB88-vdW": "The slab doesn't keep its form in that functional, where atoms of the clean one moved by up to 1.1 Å."}, "agreement": "The 2 functionals agree on the sign. They span 0.07 eV, or 5% of r²SCAN+rVV10's value.", "log10_of_the_desorption_rate_per_s": {"about": "Only an estimate, which takes the binding energy for the barrier. Its prefactor of 1e16 per second is assumed, and could be off by two or three powers of ten. Each 0.1 eV of error in the energy is about another, and r²SCAN+rVV10 mostly binds too strongly, so the true rate is probably higher, and may lie outside the range. A reaction may come first.", "150 °C": {"r²SCAN+rVV10": -1, "range_over_the_functionals": [-1, 0]}, "300 °C": {"r²SCAN+rVV10": 3, "range_over_the_functionals": [3, 4]}}, "in_r²SCAN+rVV10": {"geometry": {"about": "A bond here is a distance within 0.4 Å of the sum of two covalent radii, or 0.3 Å with H.", "binding": "Its N is bonded to 1 Ti of the surface.", "bonds_to_the_surface": {"adsorbate N (which had bonds to 2 C and 1 H) to surface Ti": {"ang": [2.31], "bond_index_ICOBI": [0.33]}}, "height_of_its_lowest_N_over_the_outermost_Si_and_Ti_ang": 2.44, "its_most_changed_bonds_free_and_adsorbed_ang": {"C–N": [[1.455, 1.488], [1.452, 1.477]], "C–H": [[1.106, 1.091], [1.103, 1.096], [1.095, 1.098], [1.092, 1.089]]}, "angles_free_and_adsorbed_deg": {"at its bonded N": [[108.9, 109.5, 112.6], [106.0, 106.6, 110.8]]}, "largest_move_in_the_slab_but_for_H_ang": {"Ti": 0.17}, "shortest_distance_to_its_periodic_images_ang": 7.7}, "parts_of_the_energy_eV": {"straining_the_slab": 0.11, "straining_the_adsorbate": 0.09, "joining_the_two_in_those_shapes": -1.65}, "rVV10's_term_within_the_whole_eV": -0.35, "bader_charges_e": {"net_on_the_adsorbate's_atoms": -0.02, "at_its_closest_bonds_before_and_after": {"adsorbate N (which had bonds to 2 C and 1 H)": [-1.03, -1.11], "surface Ti": [1.23, 1.35]}}, "dipole_of_the_free_adsorbate_debye": 0.9, "work_function_clean_and_covered_eV": [3.84, 3.28], "d_band_centre_of_the_clean_site_from_the_fermi_level_eV": {"Ti": 0.97}, "structure": {"about": "In Å, from the slab's nearest atom, with z along the outward normal.", "cell_ang": [[12.547, 0.0, 0.0], [-1.763, 12.492, 0.0], [0.0, 0.0, 27.0]], "adsorbate": ["C -2.14 -0.78 3.29", "C -1.29 0.45 3.06", "N -0.04 0.17 2.30", "C 0.82 -0.77 3.05", "H -3.10 -0.49 3.73", "H -1.67 -1.50 3.95", "H -2.35 -1.29 2.34", "H -1.85 1.20 2.50", "H -1.02 0.89 4.03", "H 0.46 1.06 2.26", "H 0.45 -1.78 2.93", "H 1.83 -0.73 2.63", "H 0.86 -0.51 4.11"], "nearest_atoms_of_the_slab": ["Ti 0.00 0.00 0.00", "Si -1.67 -2.37 -0.19", "Si -2.72 0.70 -0.20", "Si 1.93 1.94 -0.10", "Si 2.79 -0.45 -0.12", "Si -0.88 2.70 -0.07", "Si 0.86 -2.46 -0.17", "Ti -4.34 -1.66 -0.18", "Ti -3.61 3.12 -0.17", "Si -3.49 -4.34 -0.07"]}}, "as_the_other_functionals_relaxed_it": {"rev-vdW-DF2": {"lattice_longer_by_percent": 0.6, "bond_from_its_N_to_Ti_ang": 2.32}}, "orbital_levels_from_the_vacuum_eV": {"about": "An empty level within 1.2 eV of the vacuum is left out.", "r²SCAN+rVV10": {"free_adsorbate": {"highest_filled": -5.27}}}, "runs_below": "They are those on the slab with its adsorbate, and any that ran out of memory. The references' had like inputs, and are left out with their warnings. The first steps were stopped after six on purpose, which the DFT code can call a failure.", "run_times": ["relaxations with a learned potential, and not DFT (109 atoms): 34 s on one shared H100.", "search for poses with the learned potential PET-MAD-S 1.6.0 and D3 (109 atoms): 1,265 s on 16 vCPUs (Intel Xeon).", "r²SCAN+rVV10 first steps from several poses in the DFT code, 3 runs (109 atoms): 961 to 2,813 s each on 8 vCPUs (Intel Xeon).", "r²SCAN+rVV10 relaxation, 4 runs (109 atoms): 77 to 920 s each on 8 vCPUs (AMD EPYC).", "r²SCAN+rVV10 single point, 3 runs (109 atoms): 390 to 604 s each on 16 vCPUs (AMD EPYC, Intel Xeon).", "rev-vdW-DF2 relaxation (109 atoms): 537 s on 8 vCPUs (Intel Xeon).", "rev-vdW-DF2 single point (109 atoms): 60 s on 16 vCPUs (AMD EPYC).", "vdW-DF2 relaxation (109 atoms): 3,230 s on 8 vCPUs (Intel Xeon).", "vdW-DF2 single point (109 atoms): 170 s on 16 vCPUs (Intel Xeon).", "optB88-vdW relaxation (109 atoms): 855 s on 8 vCPUs (AMD EPYC).", "optB88-vdW single point (109 atoms): 75 s on 16 vCPUs (AMD EPYC)."]}